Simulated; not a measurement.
{"formula": "Fe3V2P6O24Te", "space_group": "P1", "property": "orbital make-up of the electronic states", "method": {"name": "r²SCAN+U (U = 2.5 eV on Fe and 1 eV on V), with Löwdin's projections of the states", "program": "our DFT code", "known_error": "In our tests on eleven compounds of Cr to Ni, VASP's U, which acts on other orbitals than our DFT code's, gave the d states 1 to 9 points more of the valence edge, in one made the lowest empty state another band's, and moved the d states' centre up by up to 0.4 eV and the anion's p down by up to 0.6 in the five where those were compared, while another choice of orbitals often changes a share by 10 to 60% of itself."}, "notes": ["Our DFT code projects the states on free atoms' orbitals, made orthogonal by Löwdin's method, and our own script averages over energy, so counts and shares are approximate.", "A shell's centre is the mean energy of the middle 80% of its filled states, over all its element's atoms, and its marks are the means around their 10% and 90% points. Its count includes its share of the bonds, so a formally empty shell has one too.", "Energies are from the valence-band top, and states are counted down to −12 eV, or −17 for Te 5s. A shell may have gaps between its marks, so its centre is a mean and needn't be a level. Weight in a distant band can pull a mark far out, and the centre too.", "The U lowers the filled states of the shell that it acts on and raises the empty ones, so these figures depend on its size.", "The shares of the highest filled and the lowest empty state are means over any states that are degenerate with them. Those within 0.3 eV can differ, since a flatter band nearby can outweigh that state.", "The rest of the states lies in shells that aren't named, such as most elements' outer s, or in no orbital, as between the atoms. Most metals' empty p shells aren't projected on, so their neighbours' counts and shares take in part of that weight.", "These states are calculated without spin–orbit coupling, which would split Te 5p.", "The remaining notes are on the crystal's structure and ground state.", "In our tests on oxides, the gap in r²SCAN with a U missed measured ones by 0.5 eV on average, and was about as often too wide as too narrow.", "r²SCAN+U can choose the wrong magnetic order, or give one to a crystal that really has none.", "With a U, an order of the d orbitals can distort a crystal far more than it really does."], "caution": "Some of these results are doubtful; see the notes after them.", "values": {"filled_shells": {"Fe 3d": {"electrons_per_atom": 5.6, "centre_eV": -7.61, "lower_mark_eV": -9.6, "upper_mark_eV": -3.8}, "V 3d": {"electrons_per_atom": 3.2, "centre_eV": -1.97, "lower_mark_eV": -6.7, "upper_mark_eV": -0.1}, "P 3p": {"electrons_per_atom": 1.0, "centre_eV": -7.13, "lower_mark_eV": -9.0, "upper_mark_eV": -4.3}, "O 2p": {"electrons_per_atom": 5.0, "centre_eV": -4.95, "lower_mark_eV": -8.8, "upper_mark_eV": -2.5}, "Te 5s": {"electrons_per_atom": 1.7, "centre_eV": -10.13, "lower_mark_eV": -13.6, "upper_mark_eV": -1.5}, "Te 5p": {"electrons_per_atom": 1.7, "centre_eV": -7.56, "lower_mark_eV": -10.4, "upper_mark_eV": -3.5}}, "shares_within_0.3_eV_of_the_valence_band_top_percent": {"V 3d": 87, "O 2p": 9, "Fe 3d": 3, "P 3p": 1, "the rest": 1}, "shares_within_0.3_eV_of_the_conduction_band_bottom_percent": {"V 3d": 84, "O 2p": 10, "Fe 3d": 5, "the rest": 1}, "shares_of_the_highest_filled_state_percent": {"V 3d": 86, "O 2p": 10, "Fe 3d": 2, "the rest": 1}, "shares_of_the_lowest_empty_state_percent": {"V 3d": 83, "O 2p": 10, "Fe 3d": 5, "the rest": 1}}, "structure": {"cell": {"a": 8.344, "b": 8.354, "c": 8.39, "alpha": 62.43, "beta": 62.47, "gamma": 62.59}, "sites": [["Fe", "1a", 0, 0, 0], ["Fe", "1a", 0.2081, 0.2082, 0.2054], ["Fe", "1a", 0.507, 0.5088, 0.5078], ["V", "1a", 0.3565, 0.3575, 0.3556], ["V", "1a", 0.857, 0.8583, 0.8544], ["P", "1a", 0.1086, 0.8036, 0.3995], ["P", "1a", 0.3005, 0.6074, 0.9238], ["P", "1a", 0.3994, 0.1102, 0.8009], ["P", "1a", 0.6066, 0.9247, 0.2982], ["P", "1a", 0.802, 0.4001, 0.1076], ["P", "1a", 0.9243, 0.3019, 0.6054], ["O", "1a", 0.0475, 0.8367, 0.2403], ["O", "1a", 0.1059, 0.7604, 0.917], ["O", "1a", 0.1208, 0.2773, 0.4489], ["O", "1a", 0.1682, 0.9646, 0.3663], ["O", "1a", 0.241, 0.0476, 0.8321], ["O", "1a", 0.2638, 0.6071, 0.4276], ["O", "1a", 0.2743, 0.4491, 0.1172], ["O", "1a", 0.364, 0.1695, 0.9619], ["O", "1a", 0.3824, 0.5359, 0.7568], ["O", "1a", 0.427, 0.2669, 0.6057], ["O", "1a", 0.435, 0.6833, 0.9253], ["O", "1a", 0.45, 0.1198, 0.2717], ["O", "1a", 0.5336, 0.7587, 0.375], ["O", "1a", 0.6005, 0.9448, 0.7879], ["O", "1a", 0.6045, 0.4263, 0.2631], ["O", "1a", 0.6814, 0.9228, 0.4347], ["O", "1a", 0.7597, 0.3812, 0.5305], ["O", "1a", 0.7614, 0.9183, 0.1047], ["O", "1a", 0.7897, 0.6016, 0.9427], ["O", "1a", 0.8351, 0.242, 0.0446], ["O", "1a", 0.9179, 0.1064, 0.7575], ["O", "1a", 0.922, 0.4368, 0.6823], ["O", "1a", 0.9419, 0.7911, 0.5993], ["O", "1a", 0.9619, 0.3647, 0.1694], ["Te", "1a", 0.7017, 0.7045, 0.7027]], "relaxed_in": "r²SCAN+U (U = 2.5 eV on Fe and 1 eV on V)", "starting_structure": "a calculated one from the Materials Project"}, "ground_state": {"method": "r²SCAN+U", "program": "our DFT code", "energy_above_hull_meV_per_atom": 77, "magnetic_order": "antiferromagnetic", "kind_of_order_is_decided_in_this_method": false}, "notes_on_the_results": {"notes": ["What a shell has below the lowest energy that is counted, as in the 2s bands of N, O and F, is left out, so its count can be short. That limit may run through a band here, so the marks and centres of Te 5p may depend on it.", "The remaining notes are on the crystal's structure and ground state.", "The crystal's structure is within 0.1 Å of space group R3.", "The crystal's relaxation began in space group R3 with 36 atoms in the primitive cell, and didn't keep that symmetry.", "The magnetic order is undecided, since the lowest states are too close to rank with confidence.", "The electrons with a U may settle in several states, and this is the lowest that a search found in this cell.", "The ground state's band edges weren't searched for again with spin–orbit coupling, so its gap with that may be too wide."]}, "run_times": {"this_property": ["Our DFT code, r²SCAN+U single point with density of states (72 atoms, 75 k-points, 256-point k-mesh for the density of states, spin-polarised): 16 min on 32 vCPUs (AMD EPYC)."]}}